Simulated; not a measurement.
{"step": "Mo(PhMe)2* + O* → Mo(PhMe)* + cyclo[C(CH3)(O)CHCHCHCHCH]*", "abbreviations": {"PhMe": "toluene, C7H8"}, "face": "Mo(110)", "about": "Part of a network of reactions for the thermal atomic layer deposition of Mo on itself. The slab was cut from the crystal at rev-vdW-DF2's lattice (a = 3.149 Å), and is 6.7 Å thick, with its lowest 50% of atoms held. In rev-vdW-DF2's tests of this slab with Cl, CO and an adatom, a finer k-mesh than the energies' moved an energy of adsorption by up to 0.03 eV (1.5%), a wider cell (where the site was the same) by 0.02 eV (0.8%), and more held layers by 0.02 eV (0.9%), where the percentages are of those energies' mean size. ", "method": "Plane-wave PAW DFT in our DFT code. rev-vdW-DF2 made the structures and vibrations, from starts that learned potentials proposed, and r²SCAN+rVV10, optB88-vdW and RPBE are single points on those structures. optB88-vdW is close kin to rev-vdW-DF2, so their agreement shows little, and RPBE has no dispersion, so it binds large fragments too weakly. A star marks what is adsorbed. Each fragment is alone in its cell on a clean face, where a film that grows is crowded and rough. Energies are electronic, with no zero-point energy unless they say so. The slab is Mo100, with its lowest 50 atoms held, in a cell of 1.75 nm² by 27.5 Å, with a dipole correction. Its k-mesh is 2×2 shifted for structures and 3×3 for energies, which are extrapolated from a Gaussian smearing of 0.2 eV. Each energy had a search for lower electronic states. rev-vdW-DF2's also tested for a magnet, and the other methods have spin only where it found one. Wavenumbers are with the slab held still, so by the reduced mass the stretch of a bond to one of its atoms is too low, by up to about half where that atom is much the lighter. Reactants and products are each at their lowest found, and apart, from runs that aren't among those timed here. For a metal complex that any cycle doses, a whole silane, H2, O2, O3 and N2O, that is only among the forms in which it lands from the gas. Atoms count as bonded within 1.22 times the sum of their covalent radii plus 0.1 Å, and hollows of different stacking aren't told apart.", "search": "The learned potential PET-MAD began 64 scans, and refined the lowest. Another learned potential climbed from 32 copies of the lowest tops. DFT tried 4 of the lowest paths, and a lower one may exist. Moves between sites and conformers are taken to be faster than the step. One calculator jumped between all these structures, which is the likely cause of any warning on its trajectory's energy.", "known_errors": ["Against 15 barriers of small molecules on Ru, Rh, Ir and NiAl, derived from measurements (three are those of functionals that match molecular beams, one of them RPBE), the mean absolute error was 0.41 eV (46% of the mean size) in rev-vdW-DF2, 0.50 (55%) in r²SCAN+rVV10, 0.35 (39%) in optB88-vdW and 0.16 (18%) in RPBE. On average rev-vdW-DF2 put the 7 from the gas 0.56 eV (77%) too low, the 5 splittings on the surface 0.29 eV (31%) too low and the 3 recombinations 0.28 eV (22%) too high. In rev-vdW-DF2, 29 differences between them of over 0.2 eV (0.87 on average) were 58% off, and 86% had the right sign. So rev-vdW-DF2 missed our pass mark (0.2 eV and 25%, with differences under 50% off and 85% right in sign). RPBE met it. Trends between faces are barely tested. No measured case had a halogen, a precursor or a large ligand, or was on Mo or a silicide.", "In all 26 whole reactions that were checked against tabulated enthalpies (of metal halides, carbonyls and RuO₄), all four methods put the way from the gaseous precursor to the film too far uphill, by a mean 1.6 to 1.9 eV a molecule (47% to 57% of the mean size). Their spread doesn't show this error, and how it's shared among the steps is unknown.", "A random 162 steps were searched again on PET-MAD alone, about three times as hard and from another seed. In rev-vdW-DF2 its top was over 0.1 eV lower (about 14% of a typical barrier) in 24, and that much higher in 11. Only 10 of the lower ones were converged saddles that lead to the products, and those were at most 0.5 eV lower.", "As a test of the program alone, VASP made r²SCAN+rVV10 single points on the same structures for 1099 steps of smaller fragments without spin. Its barriers differed from our DFT code's by a mean 0.004 eV (0.6% of their mean size), and by at most 0.03."], "outcome": "On the lowest proposed path DFT couldn't converge this step's saddle, so the barrier is only an estimate, which may be too high or too low. The top is no stationary point: DFT relaxed it with its reacting coordinates held where PET-MAD's path was highest, and with springs on any other bond within the adsorbate that was about to part. Its distances from the slab were held too, as a first relaxation slid away from that point or was otherwise unsound. ", "reaction_energy_eV": {"rev-vdW-DF2": -1.54, "r²SCAN+rVV10": -1.71, "optB88-vdW": -1.38, "RPBE": -0.48, "range": "1.23 eV, 96% of their mean size (0.33 eV without RPBE)", "signs": "agree"}, "in_rev-vdW-DF2": {"apart": {"Mo(PhMe)2*": "C to 1 Mo (×3); C to 3 Mo; C to 2 Mo", "O*": "O to 3 Mo", "Mo(PhMe)*": "Mo to 4 Mo; C to 1 Mo (×4); C to 2 Mo (×2)", "cyclo[C(CH3)(O)CHCHCHCHCH]*": "O to 2 Mo; C to 1 Mo (×2); C to 2 Mo (×3)"}, "at_the_top": {"bonds_to_the_slab_Å": {"C21–Mo(s)": [2.11], "C22–Mo(s)": [2.4, 2.42], "C24–Mo(s)": [2.16], "C26–Mo(s)": [2.43, 2.46], "C28–Mo(s)": [2.2], "C30–Mo(s)": [2.37, 2.41], "O32–Mo(s)": [2.03, 2.04, 2.06]}, "own_bonds_Å": {"Mo1–C6": 2.23, "C2–C6": 1.5, "Mo1–C7": 2.19, "C6–C7": 1.44, "Mo1–C9": 2.17, "C7–C9": 1.43, "Mo1–C11": 2.17, "C9–C11": 1.44, "Mo1–C13": 2.18, "C11–C13": 1.43, "Mo1–C15": 2.2, "C6–C15": 1.43, "C13–C15": 1.43, "C17–C21": 1.51, "C21–C22": 1.5, "C22–C24": 1.47, "C24–C26": 1.48, "Mo1–C28": 2.15, "C26–C28": 1.5, "Mo1–H29": 2.16, "C28–H29": 1.19, "C21–C30": 1.5, "C28–C30": 1.49}, "bader_charge_e": -2.12, "bader_charges_e": {"Mo1": 1.1, "C2": 0.04, "C6": -0.11, "C7": -0.15, "C9": -0.14, "C11": -0.15, "C13": -0.15, "C15": -0.16, "C17": 0.05, "C21": -0.17, "C22": -0.26, "C24": -0.2, "C26": -0.32, "C28": -0.45, "C30": -0.3, "O32": -1.08}, "work_function_eV": {"clean": 4.84, "with_it": 3.96}, "d_band_centre_of_the_bonded_atoms_when_clean_eV": -0.2, "largest_move_of_a_slab_atom_Å": 0.12}}, "notes": ["Mo(PhMe)2* is taken as it lands from the gas, with no full bond from its Mo to the slab. A form with one may be much lower, and may be the one in which it lands on another face.", "Whatever has over nine atoms other than H is in a wider cell than the rest. Each energy is taken against its own cell's clean slab."], "notes_on_the_results": {"doubts": ["Mo(PhMe)* has a ring that lies on the slab, and holds its Mo by only one carbon, so it's well on the way to splitting."]}, "run_times": ["a search for a fragment's poses with the learned potential PET-MAD (131 atoms): 1,387 s on 16 vCPUs (AMD EPYC).", "a search for a step's saddles with the learned potential PET-MAD (132 atoms): 7,605 s on 16 vCPUs (AMD EPYC).", "rev-vdW-DF2 search for a saddle and its ends in our DFT code, with the learned potential PET-MAD choosing the steps (132 atoms): 12,858 s on 16 vCPUs (AMD EPYC).", "rev-vdW-DF2 relaxation of a slab in our DFT code (100 atoms): 112 s on 16 vCPUs (AMD EPYC).", "rev-vdW-DF2 single point on a slab in our DFT code, with a search for lower electronic states, 2 runs (100 atoms): 46 to 698 s each on 16 vCPUs (AMD EPYC).", "r²SCAN+rVV10 single point on a slab in our DFT code, with a search for lower electronic states, 2 runs (100 to 132 atoms): 309 to 342 s each on 16 vCPUs (AMD EPYC).", "optB88-vdW single point on a slab in our DFT code, with a search for lower electronic states, 2 runs (100 to 132 atoms): 82 to 141 s each on 16 vCPUs (AMD EPYC).", "RPBE single point on a slab in our DFT code, with a search for lower electronic states, 2 runs (100 to 132 atoms): 78 to 136 s each on 16 vCPUs (AMD EPYC, Intel Xeon).", "searches for saddles and their ends with a learned potential, and not DFT (132 atoms): 13 s on one shared H100.", "rev-vdW-DF2 relaxation of a held top in our DFT code, with the learned potential PET-MAD choosing the steps (132 atoms): 212 s on 16 vCPUs (AMD EPYC).", "a run of our DFT code that needed more memory (132 atoms): 419 s on 16 vCPUs (AMD EPYC).", "rev-vdW-DF2 single point on a slab in our DFT code, with a search for lower electronic states (132 atoms): 939 s on 32 vCPUs (AMD EPYC).", "rev-vdW-DF2 force constants of an adsorbate by finite differences in our DFT code, 6 runs (132 atoms): 1,190 to 4,164 s each on 16 vCPUs (AMD EPYC, Intel Xeon)."]}